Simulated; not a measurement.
{"formula": "Tl2HfSe3", "space_group": "P2_1/m", "property": "point defect", "of": {"defect": "Br on Se's site", "site": ["Se", "2e", 0.1307, 0.25, 0.69]}, "method": {"name": "HSE06 supercell at one k-point, with the atoms held where r²SCAN+rVV10 left them after a search in PBEsol, and corrected for its size", "program": "VASP 6.6.1, with our DFT code for the band gap and the permittivities, and pydefect 0.10.1 for the correction"}, "notes": ["Only the nearest neighbours are listed, so longer bonds may be left out.", "A shallow level's depth isn't the hybrid's own, since the model takes its mass and permittivity from the study in r²SCAN.", "The remaining notes are on the crystal's structure and ground state.", "Without spin–orbit coupling, a narrow gap in r²SCAN+rVV10 of a compound of Sb, Te, Hg or Tl can be too wide as well as too narrow.", "With spin–orbit coupling a gap in r²SCAN+rVV10 is usually too narrow, so it needn't be nearer the real one than the gap without."], "caution": "Some of these results are doubtful; see the notes after them.", "structure": {"cell": {"a": 8.146, "b": 3.882, "c": 10.623, "beta": 97.39}, "sites": [["Tl", "2e", 0.0639, 0.25, 0.1587], ["Tl", "2e", 0.7504, 0.25, 0.5038], ["Hf", "2e", 0.4101, 0.25, 0.8345], ["Se", "2e", 0.1307, 0.25, 0.69], ["Se", "2e", 0.4526, 0.25, 0.2891], ["Se", "2e", 0.6913, 0.25, 0.0139]], "relaxed_in": "r²SCAN+rVV10", "starting_structure": "a measured one from the Crystallography Open Database"}, "values": {"host_band_gap_eV": 1.02, "stable_charges": [1, 0], "transition_levels": [{"charges": "+1/0", "above_valence_band_eV": 1.01, "below_conduction_band_eV": 0.01, "kind": "shallow donor"}]}, "ground_state": {"method": "r²SCAN+rVV10", "program": "our DFT code", "energy_above_hull_meV_per_atom": 0, "magnetic_order": "none"}, "notes_on_the_results": {"notes": ["Charges from +1 to −1 were calculated, in a supercell of 48 atoms whose images lie 11.3 Å apart. There, at one mean-value k-point, away from Γ, VASP relaxed twelve defect structures with PBEsol, and then, with r²SCAN+rVV10, the best at each charge that the defect held. A relaxation stops, often at its first step in the second functional, once it is predicted to gain under 4 meV more in the first or 8 meV in the second, and that gain is counted. One that runs out of steps may have up to 50 meV left. The size correction (after Kumagai and Oba) uses a static permittivity of 21 to 29 by axis. Of three sites it is on the one that is lowest at a charge of +1, by 0.22 and 0.39 eV in PBEsol. Its other charges were started only there, and on another site its levels may differ.", "VASP then ran HSE06 on two of the defect's structures and on the perfect cell, with the atoms held. Those are the states that were stable in r²SCAN or might become so, and the hybrid hasn't tested any other charge. The valence-band top is the perfect cell's highest level, moved by r²SCAN's step from its k-point to the true top, and the gap of 1.0 eV is HSE06's by our DFT code. These values leave out spin–orbit coupling, which narrows the ground state's gap by 0.13 eV.", "As the Fermi level rises through the gap, the defect's charge goes from +1 to 0. (+1/0) is shallow: no deeper state of its electron was found, and a hydrogen-like model with a calculated band mass of 0.57 free-electron masses binds it by roughly 0.012 eV. No negative state was found to be stable in the gap.", "Counting from the valence-band top, the study from r²SCAN+rVV10's energies, in the same gap, has (+1/0) shallow, about 0.012 eV from the conduction-band bottom by a hydrogen-like model.", "At a charge of +1, it has 1 Hf at 2.73 Å and 4 Tl at 3.22 to 3.27 Å, where Se had 1 Hf at 2.58 Å and 4 Tl at 3.08 Å.", "In HSE06 some of the charge is in a band at a charge of 0, so that state is left out.", "At a charge of −1 the extra electrons spread widely from each of the search's usual starting structures that settled in PBEsol, whose conduction band lies too low. A DX centre isn't ruled out.", "These further numbers aren't settled. A state at a charge of 0 isn't counted, since some of the charge is in a band. If it is counted, then by HSE06's own states, at +1 and 0, (+1/0) lies 0.21 eV inside the conduction band. The energy of so spread an electron depends on the cell. At its one k-point, the perfect crystal's lowest empty level lies 0.51 eV above the conduction-band bottom, and the electron gains up to 0.10 eV by exchange with itself."], "on_the_method": {"known_error": "Twenty donors' levels were 0.13 eV from measured ones on average, but the eight deeper than 0.1 eV were 0.3 off and the worst 1.2."}}, "run_times": {"this_property": ["Our DFT code, r²SCAN single point, 2 runs (12 atoms): 16 s (30 k-points) and 35 s (120 k-points) on 4 vCPUs (AMD EPYC).", "Our DFT code, r²SCAN single point with band energies (12 atoms, 72 k-points, bands at 137 k-points): 18 s on 16 vCPUs (AMD EPYC).", "Our DFT code, r²SCAN single point with band energies (12 atoms, 72 k-points, bands at 28 k-points): 30 s on 4 vCPUs (AMD EPYC).", "Our DFT code, HSE06 single point with band energies (12 atoms, 48 k-points, bands at 1 k-point): 3.3 min on 16 vCPUs (AMD EPYC).", "Our DFT code, r²SCAN single point with band energies (12 atoms, 70 k-points, bands at 4 k-points): 19 s on 4 vCPUs (AMD EPYC).", "Our DFT code, r²SCAN DFPT Γ-point phonons, permittivity and Born charges with their ground state (12 atoms, 72 k-points, 270-point k-mesh for the density and further k-points of its own for the field's response): 11 s on one H100 GPU.", "pydefect, finite-size charge corrections, 12 runs: 2 s each on 4 vCPUs (AMD EPYC), summing to 24 s.", "Its runs, timed or not, include those on the perfect crystal, and the semilocal search for the defect's structures."]}}